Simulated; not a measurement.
{"formula": "C16H16Ag2F6N2O6S4", "space_group": "P-1", "property": "orbital make-up of the electronic states", "method": {"name": "r²SCAN+rVV10, with Löwdin's projections of the states", "program": "our DFT code", "known_error": "In our tests on 61 crystals, our DFT code and VASP agreed within 0.05 eV on a centre and 1 point on a share nine times in ten, but another choice of orbitals often changes a share by 10 to 60% of itself, and typically moves a centre by 0.1 eV, or by 0.3 for an early metal's d and 0.7 for a metal's p."}, "notes": ["Our DFT code projects the states on free atoms' orbitals, made orthogonal by Löwdin's method, and our own script averages over energy, so counts and shares are approximate.", "A shell's centre is the mean energy of the middle 80% of its filled states, over all its element's atoms, and its marks are the means around their 10% and 90% points. Its count includes its share of the bonds, so a formally empty shell has one too.", "Energies are from the valence-band top, and states are counted down to −12 eV. A shell may have gaps between its marks, so its centre is a mean and needn't be a level. Weight in a distant band can pull a mark far out, and the centre too.", "The shares of the highest filled and the lowest empty state are means over any states that are degenerate with them. Those within 0.3 eV can differ, since a flatter band nearby can outweigh that state.", "The rest of the states lies in shells that aren't named, such as most elements' outer s, or in no orbital, as between the atoms. Most metals' empty p shells aren't projected on, so their neighbours' counts and shares take in part of that weight.", "The remaining notes are on the crystal's structure and ground state.", "r²SCAN+rVV10 puts Cu's and Ag's filled d levels too high, so such a compound's gap is typically 0.6 to 1.1 eV too narrow, and can close."], "values": {"filled_shells": {"Ag 4d": {"electrons_per_atom": 9.8, "centre_eV": -2.41, "lower_mark_eV": -4.1, "upper_mark_eV": -1.1}, "C 2p": {"electrons_per_atom": 2.7, "centre_eV": -5.71, "lower_mark_eV": -10.5, "upper_mark_eV": -2.2}, "O 2p": {"electrons_per_atom": 4.8, "centre_eV": -4.01, "lower_mark_eV": -7.5, "upper_mark_eV": -1.8}, "N 2p": {"electrons_per_atom": 3.6, "centre_eV": -5.15, "lower_mark_eV": -10.5, "upper_mark_eV": -1.6}, "H 1s": {"electrons_per_atom": 0.7, "centre_eV": -6.08, "lower_mark_eV": -10.6, "upper_mark_eV": -3.2}, "S 3p": {"electrons_per_atom": 2.7, "centre_eV": -4.77, "lower_mark_eV": -8.8, "upper_mark_eV": -1.0}, "F 2p": {"electrons_per_atom": 5.1, "centre_eV": -7.01, "lower_mark_eV": -10.5, "upper_mark_eV": -5.1}}, "shares_within_0.3_eV_of_the_valence_band_top_percent": {"Ag 4d": 44, "S 3p": 26, "C 2p": 8, "N 2p": 8, "O 2p": 4, "H 1s": 1, "the rest": 8}, "shares_within_0.3_eV_of_the_conduction_band_bottom_percent": {"C 2p": 66, "N 2p": 22, "S 3p": 2, "Ag 4d": 1, "the rest": 8}, "shares_of_the_highest_filled_state_percent": {"Ag 4d": 41, "S 3p": 30, "N 2p": 9, "C 2p": 9, "O 2p": 2, "H 1s": 1, "the rest": 8}, "shares_of_the_lowest_empty_state_percent": {"C 2p": 68, "N 2p": 21, "S 3p": 2, "Ag 4d": 1, "the rest": 8}}, "structure": {"cell": {"a": 5.611, "b": 9.755, "c": 10.908, "alpha": 93.4, "beta": 96.98, "gamma": 105.44}, "sites": [["Ag", "2i", 0.1016, 0.4287, 0.4133], ["C", "2i", 0.0057, 0.0789, 0.5104], ["C", "2i", 0.0368, 0.2656, 0.9244], ["C", "2i", 0.1167, 0.3442, 0.7263], ["C", "2i", 0.1398, 0.6582, 0.0765], ["C", "2i", 0.1687, 0.2672, 0.8248], ["C", "2i", 0.1754, 0.5819, 0.1767], ["C", "2i", 0.2689, 0.1663, 0.5629], ["C", "2i", 0.4623, 0.0896, 0.1839], ["O", "2i", 0.2115, 0.2551, 0.2669], ["O", "2i", 0.3575, 0.7096, 0.6359], ["O", "2i", 0.4433, 0.6386, 0.8455], ["N", "2i", 0.0517, 0.5813, 0.2748], ["H", "2i", 0.0735, 0.2073, 1.0026], ["H", "2i", 0.052, 0.8816, 0.577], ["H", "2i", 0.1241, 0.9075, 0.4257], ["H", "2i", 0.2449, 0.6549, 0], ["H", "2i", 0.3114, 0.2113, 0.8247], ["H", "2i", 0.3064, 0.5177, 0.1794], ["H", "2i", 0.3408, 0.1263, 0.6468], ["H", "2i", 0.3998, 0.1686, 0.4963], ["S", "2i", 0.294, 0.3545, 0.6004], ["S", "2i", 0.4701, 0.2702, 0.2489], ["F", "2i", 0.3082, 0.9187, 0.8288], ["F", "2i", 0.3206, 0.0552, 0.0727], ["F", "2i", 0.3668, -0.0083, 0.2594]], "relaxed_in": "r²SCAN+rVV10", "starting_structure": "a measured one from the Crystallography Open Database"}, "ground_state": {"method": "r²SCAN+rVV10", "program": "our DFT code", "energy_above_hull_meV_per_atom": 287, "magnetic_order": "none"}, "notes_on_the_results": {"notes": ["What a shell has below the lowest energy that is counted, as in the 2s bands of N, O and F, is left out, so its count can be short. That limit may run through a band here, so the marks and centres of C 2p, N 2p, H 1s and F 2p may depend on it.", "The remaining notes are on the crystal's structure and ground state.", "Its volume ends 6% smaller than in the measured structure from which it began. The calculation leaves out thermal and zero-point expansion."]}, "run_times": {"this_property": ["Our DFT code, r²SCAN+rVV10 single point with density of states (52 atoms, 45 k-points, 396-point k-mesh for the density of states): 2.1 min on 16 vCPUs (AMD EPYC)."]}}